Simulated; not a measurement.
{"formula": "CdSiAs2", "space_group": "I-42d", "property": "the electronic and static permittivities, Born charges and optical vibrations at Γ", "method": {"name": "the dielectric response, starting from the crystal as relaxed in r²SCAN+D4", "program": "our DFT code", "run_in": "r²SCAN+D4", "as_run": ["Our DFT code calculated the response to a field by perturbation theory in r²SCAN, and the vibrations at Γ from displacements in r²SCAN+D4, for the relaxed crystal."], "by_quantity": ["birefringence: r²SCAN, of the electrons alone, at long wavelengths; in size", "electronic permittivity: r²SCAN", "refractive index: r²SCAN, of the electrons alone, at long wavelengths"], "in_general": "Perturbation theory gives the electronic permittivity and, except in most magnets, the Born charges. Where it can't take the ground state's functional, another stands in. Harmonic vibrations give the ions' part. Against measurements, r²SCAN's electronic permittivity was typically 5% off (HSE06's 2%), at worst 31% high or 66% low, and the top frequency 3%. Across 120 crystals, r²SCAN's static permittivity was typically 4% off below 20, and 21% above. Our DFT code gives the electrons' response and force constants. A repeat uses VASP. Our own scripts take slopes where runs give only forces or Berry phases, impose symmetry and sum rules, find the modes, and apply Gonze and Lee's formulas.", "caveats": ["In our tests r²SCAN's ε∞ was 7% above measurement in GaAs, but 29% in Cu₂O, whose band edge has d states."]}, "notes": ["Our DFT code calculated the response to a field by perturbation theory in r²SCAN, and the vibrations at Γ from displacements in r²SCAN+D4, for the relaxed crystal."], "caution": "Some of these results are doubtful; see the notes after them.", "structure": {"cell": {"a": 5.897, "c": 10.889}, "sites": [["Cd", "4a", 0, 0, 0], ["Si", "4b", 0, 0, 0.5], ["As", "8d", 0.2903, 0.25, 0.125]], "relaxed_in": "r²SCAN+D4", "starting_structure": "a calculated one from the Materials Project"}, "values": {"electronic_permittivity": "11.28 (in r²SCAN)", "static_permittivity": 13.7, "refractive_index": "3.359 (in r²SCAN)", "birefringence": "0.016 (in r²SCAN)", "lowest_optical_vibration_at_Γ_in_cm⁻¹": 50, "highest_vibration_at_Γ_without_the_longitudinal_shift_in_cm⁻¹": 391, "highest_vibration_at_Γ_with_the_longitudinal_shift_in_cm⁻¹": 405}, "notes_on_the_results": {"notes": ["Electronic permittivity ε∞, with the ions held: 11.32 in the plane of a and b and 11.21 along c, with a mean of 11.28. Well below the gap and above the vibrations, the mean gives a refractive index of 3.359, and the birefringence is 0.016, with the lower index for a field along c. In r²SCAN, whose gaps are usually too narrow, the least direct gap is only 1.17 eV, so the index and the figures that follow from it may be too large. In our tests r²SCAN's ε∞ was 7% above measurement in GaAs, but 29% in Cu₂O, whose band edge has d states.", "Born charges in e, as means over directions: Cd +2.14 (principal values +1.77, +2.33 and +2.33), Si +2.03, As −2.08 (principal values −2.31, −2.13 and −1.82).", "Static permittivity, with the ions free and the cell held: 13.9 in the plane of a and b and 13.2 along c, with a mean of 13.7. Of the 2.37 that the ions add to the mean, 0.53 comes from the vibration at 391 cm⁻¹ (kinetic energy 80% Si and 20% As), 0.45 from that at 116 cm⁻¹ (52% As, 31% Cd and 17% Si) and 0.43 from that at 181 cm⁻¹ (57% As and 33% Cd). The lowest vibration that adds 0.1 or more is at 83 cm⁻¹ (43% Cd, 40% As and 18% Si), and adds 0.14. The polar vibrations' mean frequency, weighted by what each adds and taken over inverse squares, is 166 cm⁻¹. That leaves out those under 83 cm⁻¹, which together add only 0.08.", "Optical vibrations at Γ, without the longitudinal shift, in cm⁻¹: 50* (×2), 77, 83*, 116* (×2), 181* (×2), 185, 196* (×2), 197, 203*, 216, 224, 373*, 373* (×2), 386, 391* (×2). Those marked * are infrared-active. The lowest one's kinetic energy is 64% Cd and 34% As, and the highest one's 80% Si and 20% As. With the field that a long polar wave brings, the highest frequency in any direction is 405 cm⁻¹."], "on_the_method": {"caveats": ["In r²SCAN, whose gaps are usually too narrow, the least direct gap is only 1.17 eV, so the index and the figures that follow from it may be too large."]}}, "run_times": {"this_calculation": ["Our DFT code, r²SCAN+D4 finite-difference Γ-point phonons with their ground state (8 atoms, 147 k-points): 83 s on 16 vCPUs (Intel Xeon).", "Our DFT code, r²SCAN DFPT permittivity and Born charges with their ground state (8 atoms, 147 k-points, further k-points of its own for the field's response): 34 s on 16 vCPUs (AMD EPYC).", "Together these used 31 vCPU-minutes."]}}